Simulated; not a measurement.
{"material": "amorphous SiO₂/largely crystalline HfO₂ with an oxide layer of 75% Lu and 25% Pm", "family": "dipole layers between amorphous silica and largely crystalline hafnia", "design": {"dopant": "Pm", "codopant": "Lu", "share": 75}, "added_cations_1e14_per_cm2": {"Lu": 5.44, "Pm": 1.81}, "method": "Learned potentials made this structure. NEP89 quenched the two films, and PET-MAD relaxed them, and then, with every mass set to 25 u, melted the middle of the stack at 5000 K, held it at 3200 K for 4.5 ps, cooled it to 1400 K in 9 ps and then to 100 K, and relaxed it. r²SCAN in our DFT code at 500 eV (PAW, Γ point, dipole correction) then relaxed it for up to 12 steps, towards 0.12 eV/Å. Atoms tagged 0 stayed where the potentials put them, and those tagged 2 moved as one body. The undoped stacks' and crystalline oxides' values were calculated beforehand in our DFT code, with the same PAW files. A threshold shift is the vacuum step of a blank, which is the same stack with a layer of HfO₂, less this stack's. The learned potential is poor for open 4f shells, so it melted La in place of Pm, and only the DFT relaxation tells the two apart. There Pm is trivalent, with its 4f electrons held in the core, so their levels are left out of the gap.", "check_against_measurements": "This method missed its check: for six elements, differences between mean shifts were 0.32 V off, where 0.25 was allowed and predicting no change gives 0.44. That supports a large change's direction, and not its size. The other quantities are unchecked. No measured shift was compared for Lu. No measured shift was compared for Pm.", "limits": "There is no silicon channel, gate metal or fixed charge, and the layer was put at the interface by hand. The potentials have no explicit long-range electrostatics. PET-MAD's energies favour large dipoles more than r²SCAN's do, so it probably exaggerates differences between layers. The slab's free faces can set its gap. The melt's height is fixed by an assumed volume for each oxide, which the added thickness mostly repeats.", "note": "This is one small glass. Its step scatters from glass to glass by 0.6 to 1.2 V, depending on the layer, so only the mean of many is a prediction. A state's shares are as our DFT code divides it among the atoms, and another division would give other shares.", "caution": "Some of these results are doubtful; see the notes after them.", "zero_of_the_shifts": "The blank only adds HfO₂ to HfO₂, which should shift nothing, yet its vacuum step lies 0.26 ± 0.05 V from that of the stack with no layer, for an unknown cause. So the zero of these shifts is unsure by about that much, and those from the blank were mostly more negative than the measured ones.", "threshold_shift_of_all_cells_V": {"mean": -0.288, "standard_error": 0.068, "cells": 128, "mean_from_the_stack_with_no_layer": -0.024}, "r2SCAN": {"vacuum_step_hafnia_less_silica_eV": -1.344, "slab_gap_eV": 4.425, "highest_filled_state_shares": {"O": 0.93, "Si": 0.0, "Hf": 0.04, "Lu": 0.03, "Pm": 0.0}, "lowest_empty_state_shares": {"O": 0.39, "Si": 0.0, "Hf": 0.6, "Lu": 0.0, "Pm": 0.0}, "threshold_shift_V": -0.336, "largest_force_left_eV_per_angstrom": 0.455, "dopants": {"Lu": {"effective_coordination_number": 5.38, "oxygen_bond_angstrom": 2.214, "share_of_its_oxygens_on_Si": 0.52, "share_of_its_oxygens_on_Hf": 0.59}, "Pm": {"effective_coordination_number": 5.86, "oxygen_bond_angstrom": 2.401, "share_of_its_oxygens_on_Si": 0.73, "share_of_its_oxygens_on_Hf": 0.36}}, "Si_O_Si_bridges": 40, "oxygens_on_one_Si": 17, "O_O_bonds": 0}, "structure_from_the_learned_potentials": {"cell_angstrom": [10.5, 10.5, 29.0], "elements": "O O Si O O Si O Si Si O O O Si O O O O O O O O O O Si O O O O O Si Si O Si Si O O O O Si O O O O Si Si O Si Si Si O O Si Si O Si O O O Si O O O Si O Si O O Si O O O Si O O Hf O O O Hf O Hf O O O O O O Hf O O Hf O O O O O Hf O Hf O Hf O Hf O Hf Hf O Hf Hf Hf O Hf O O Hf O O Hf O Hf O Hf O O O O O O O O Hf Hf O Hf O O O O Hf O Hf O O O O O O O O Lu Lu Lu O O O Lu Pm O O Pm Lu O O Lu", "tags": "10111001000001111011110001100110010111100010001010000010110100100001101012122121121112211211112112221122221222212121212211221221111211122221121211111111111111111111", "positions_angstrom": [[5.605, 9.509, 17.849], [4.267, 9.809, 8.82], [2.189, 1.822, 11.532], [0.746, 8.685, 15.29], [3.47, 2.731, 12.058], [1.011, 0.326, 6.772], [6.202, 9.382, 6.899], [7.884, 6.085, 14.103], [4.406, 6.244, 7.241], [1.91, 1.123, 5.671], [3.037, 5.492, 7.632], [6.726, 3.792, 5.212], [10.164, 8.204, 6.66], [0.861, 6.242, 10.204], [8.334, 2.434, 11.759], [8.699, 5.202, 13.023], [9.592, 4.307, 10.401], [7.624, 4.59, 7.63], [2.633, 8.932, 10.506], [6.584, 6.864, 10.98], [1.525, 0.91, 12.67], [2.702, 1.012, 10.224], [8.337, 10.475, 7.89], [10.288, 6.881, 9.201], [7.386, 8.302, 8.938], [1.778, 4.052, 9.339], [7.682, 9.26, 11.521], [5.408, 3.419, 7.493], [9.9, 5.67, 8.195], [2.877, 8.326, 12.003], [6.49, 9.706, 16.473], [10.489, 1.35, 7.478], [3.357, 1.663, 6.198], [0.772, 4.415, 10.597], [8.288, 2.269, 6.558], [3.179, 4.591, 16.745], [0.925, 4.94, 12.189], [5.484, 7.929, 20.099], [7.646, 8.036, 10.505], [9.252, 4.658, 5.708], [2.946, 2.609, 7.479], [0.332, 9.541, 6.047], [5.274, 4.718, 12.076], [2.288, 4.052, 7.807], [7.985, 3.82, 6.24], [8.599, 2.178, 9.194], [8.342, 3.254, 10.36], [4.647, 9.438, 7.279], [2.794, 10.138, 9.393], [0.233, 6.815, 6.025], [1.908, 10.267, 7.997], [6.268, 4.406, 8.483], [8.918, 1.454, 7.796], [4.84, 5.424, 5.875], [2.947, 4.892, 15.143], [10.433, 8.205, 8.274], [0.928, 2.782, 11.186], [6.848, 3.906, 9.931], [7.622, 9.087, 7.553], [9.164, 7.305, 10.418], [4.16, 0.255, 6.426], [5.475, 5.844, 8.45], [4.629, 3.458, 12.906], [4.175, 7.852, 7.032], [10.364, 5.351, 6.663], [8.543, 8.26, 6.5], [1.026, 4.237, 6.806], [5.574, 6.315, 12.105], [8.921, 7.372, 14.145], [4.233, 2.712, 5.282], [5.669, 2.3, 13.497], [5.255, 3.833, 5.897], [10.469, 7.817, 20.087], [6.476, 0.894, 23.728], [8.375, 2.552, 19.635], [6.479, 4.393, 23.738], [1.225, 0.892, 23.729], [0.021, 1.118, 20.1], [2.52, 9.634, 23.36], [8.519, 2.282, 14.654], [6.391, 6.196, 19.621], [9.246, 2.642, 21.969], [5.169, 0.722, 20.053], [10.218, 7.035, 17.279], [3.171, 7.311, 18.268], [8.917, 7.894, 23.781], [6.524, 6.14, 21.776], [5.258, 1.558, 15.352], [4.9, 4.868, 20.118], [6.521, 9.644, 21.771], [3.39, 9.464, 18.059], [8.946, 10.204, 14.765], [3.26, 8.993, 16.141], [5.513, 5.746, 17.883], [6.525, 2.65, 21.774], [9.982, 4.06, 20.07], [6.662, 9.633, 19.694], [1.273, 6.138, 21.776], [2.523, 2.638, 23.362], [6.477, 7.895, 23.73], [9.264, 1.323, 16.241], [6.595, 3.172, 19.141], [7.772, 9.64, 23.355], [3.993, 9.636, 21.969], [10.359, 0.892, 22.255], [7.773, 2.64, 23.359], [8.066, 0.622, 19.648], [7.773, 6.14, 23.362], [2.521, 6.135, 23.364], [10.358, 7.89, 22.256], [3.666, 7.888, 23.786], [3.519, 5.365, 18.617], [3.671, 4.386, 23.788], [7.305, 8.366, 16.249], [5.107, 7.888, 22.259], [1.409, 5.145, 18.856], [3.995, 6.138, 21.976], [10.112, 6.143, 19.082], [1.224, 7.887, 23.732], [10.362, 4.391, 22.259], [1.478, 9.492, 18.428], [1.14, 2.941, 19.578], [8.917, 0.888, 23.78], [9.244, 9.642, 21.963], [8.19, 8.532, 19.272], [3.665, 0.882, 23.782], [1.275, 2.648, 21.775], [9.532, 10.038, 17.34], [3.372, 1.32, 15.058], [0.662, 2.276, 17.851], [10.043, 9.708, 19.252], [5.112, 4.39, 22.263], [4.119, 4.155, 14.295], [4.817, 2.22, 18.804], [3.5, 9.31, 13.18], [3.997, 2.64, 21.975], [1.271, 9.639, 21.772], [8.92, 4.389, 23.782], [5.106, 0.888, 22.256], [8.639, 2.763, 17.649], [9.32, 8.534, 15.824], [1.228, 4.39, 23.737], [3.121, 3.218, 19.117], [9.245, 6.141, 21.972], [1.471, 7.875, 12.584], [5.576, 9.935, 15.084], [5.358, 2.864, 16.834], [0.606, 1.436, 15.344], [7.044, 0.734, 16.506], [1.867, 10.325, 14.42], [10.285, 6.698, 12.297], [7.063, 4.295, 17.153], [3.023, 6.503, 14.997], [3.627, 0.964, 17.694], [1.551, 4.105, 14.94], [2.156, 2.461, 16.454], [10.275, 3.224, 13.408], [8.141, 5.544, 18.85], [7.616, 5.361, 15.482], [7.73, 0.606, 13.017], [4.525, 8.058, 14.535], [6.301, 6.67, 13.578], [4.158, 7.174, 12.157], [1.739, 7.394, 16.591]]}, "structure_after_r2SCAN": {"cell_angstrom": [10.5, 10.5, 29.0], "elements": "O O Si O O Si O Si Si O O O Si O O O O O O O O O O Si O O O O O Si Si O Si Si O O O O Si O O O O Si Si O Si Si Si O O Si Si O Si O O O Si O O O Si O Si O O Si O O O Si O O Hf O O O Hf O Hf O O O O O O Hf O O Hf O O O O O Hf O Hf O Hf O Hf O Hf Hf O Hf Hf Hf O Hf O O Hf O O Hf O Hf O Hf O O O O O O O O Hf Hf O Hf O O O O Hf O Hf O O O O O O O O Lu Lu Lu O O O Lu Pm O O Pm Lu O O Lu", "tags": "10111001000001111011110001100110010111100010001010000010110100100001101012122121121112211211112112221122221222212121212211221221111211122221121211111111111111111111", "positions_angstrom": [[5.367, 9.676, 17.593], [4.267, 9.809, 8.82], [2.073, 1.828, 11.435], [0.528, 8.774, 15.171], [3.317, 2.798, 11.916], [1.011, 0.326, 6.772], [6.202, 9.382, 6.899], [7.75, 6.055, 14.012], [4.406, 6.244, 7.241], [1.91, 1.123, 5.671], [3.037, 5.492, 7.632], [6.726, 3.792, 5.212], [10.164, 8.204, 6.66], [0.838, 6.213, 10.199], [8.326, 2.396, 11.721], [8.571, 5.144, 12.963], [9.521, 4.347, 10.36], [7.624, 4.59, 7.63], [2.526, 8.868, 10.407], [6.541, 6.88, 10.925], [1.37, 0.983, 12.604], [2.686, 0.96, 10.221], [8.337, 10.475, 7.89], [10.288, 6.881, 9.201], [7.386, 8.302, 8.938], [1.783, 4.062, 9.334], [7.596, 9.295, 11.516], [5.408, 3.419, 7.493], [9.9, 5.67, 8.195], [2.745, 8.274, 11.91], [6.28, 9.84, 16.233], [10.489, 1.35, 7.478], [3.357, 1.663, 6.198], [0.71, 4.39, 10.548], [8.288, 2.269, 6.558], [2.774, 4.775, 16.533], [0.848, 4.847, 12.151], [4.596, 8.238, 19.758], [7.618, 8.06, 10.509], [9.252, 4.658, 5.708], [2.946, 2.609, 7.479], [0.332, 9.541, 6.047], [5.15, 4.743, 11.945], [2.288, 4.052, 7.807], [7.985, 3.82, 6.24], [8.599, 2.178, 9.194], [8.315, 3.25, 10.35], [4.647, 9.438, 7.279], [2.776, 10.103, 9.372], [0.233, 6.815, 6.025], [1.908, 10.267, 7.997], [6.268, 4.406, 8.483], [8.918, 1.454, 7.796], [4.84, 5.424, 5.875], [2.728, 4.882, 14.89], [10.433, 8.205, 8.274], [0.784, 2.724, 11.028], [6.82, 3.886, 9.927], [7.622, 9.087, 7.553], [9.142, 7.324, 10.408], [4.16, 0.255, 6.426], [5.475, 5.844, 8.45], [4.5, 3.484, 12.757], [4.175, 7.852, 7.032], [10.364, 5.351, 6.663], [8.543, 8.26, 6.5], [1.026, 4.237, 6.806], [5.479, 6.335, 12.0], [8.785, 7.343, 14.088], [4.233, 2.712, 5.282], [5.531, 2.309, 13.319], [5.255, 3.833, 5.897], [9.825, 8.071, 19.798], [5.751, 1.12, 23.474], [7.952, 2.635, 19.344], [5.754, 4.619, 23.484], [0.5, 1.118, 23.475], [-0.569, 1.396, 19.873], [1.796, 9.86, 23.106], [8.431, 2.342, 14.47], [5.965, 6.591, 19.397], [8.522, 2.868, 21.715], [4.571, 0.793, 19.822], [9.954, 7.095, 17.077], [2.589, 7.375, 18.09], [8.193, 8.12, 23.527], [5.8, 6.366, 21.523], [4.994, 1.662, 15.195], [4.341, 4.975, 19.9], [5.796, 9.869, 21.517], [3.302, 9.39, 18.007], [8.698, 10.271, 14.639], [3.098, 8.915, 16.04], [5.059, 5.978, 17.698], [5.8, 2.876, 21.521], [9.439, 4.254, 19.827], [6.186, 9.809, 19.535], [0.548, 6.364, 21.523], [1.798, 2.863, 23.109], [5.752, 8.121, 23.476], [9.047, 1.442, 16.097], [6.157, 3.238, 18.945], [7.048, 9.866, 23.101], [3.268, 9.862, 21.715], [9.634, 1.117, 22.001], [7.049, 2.866, 23.105], [7.554, 0.69, 19.343], [7.048, 6.366, 23.108], [1.797, 6.361, 23.11], [9.633, 8.116, 22.002], [2.942, 8.114, 23.533], [3.091, 5.476, 18.44], [2.946, 4.612, 23.535], [7.076, 8.473, 16.094], [4.382, 8.114, 22.005], [0.954, 5.232, 18.74], [3.271, 6.364, 21.722], [9.631, 6.294, 18.866], [0.5, 8.113, 23.478], [9.637, 4.617, 22.005], [1.425, 9.849, 18.512], [0.654, 3.199, 19.342], [8.193, 1.114, 23.526], [8.52, 9.868, 21.71], [7.213, 8.18, 19.353], [2.941, 1.108, 23.528], [0.551, 2.873, 21.522], [9.313, 10.1, 17.268], [3.14, 1.389, 14.868], [0.224, 2.412, 17.629], [10.115, 9.97, 19.089], [4.387, 4.616, 22.009], [3.986, 4.123, 14.181], [4.38, 2.332, 18.603], [3.33, 9.298, 13.063], [3.273, 2.866, 21.722], [0.546, 9.864, 21.519], [8.196, 4.615, 23.529], [4.382, 1.114, 22.003], [8.226, 2.904, 17.404], [9.105, 8.62, 15.692], [0.504, 4.616, 23.483], [2.622, 3.279, 18.731], [8.521, 6.366, 21.719], [1.339, 7.833, 12.487], [5.366, 10.028, 14.851], [4.958, 2.99, 16.655], [0.418, 1.428, 15.216], [6.814, 0.871, 16.263], [1.728, 10.342, 14.332], [10.176, 6.592, 12.263], [6.621, 4.474, 17.052], [2.825, 6.481, 14.643], [3.396, 0.966, 17.43], [1.376, 4.029, 14.684], [1.923, 2.488, 16.38], [10.245, 3.056, 13.258], [7.667, 5.696, 18.615], [7.392, 5.383, 15.388], [7.516, 0.687, 12.944], [4.391, 8.072, 14.423], [6.181, 6.665, 13.474], [4.064, 7.182, 12.016], [1.527, 7.304, 16.246]]}, "notes_on_the_results": {"known_limit": "Where our DFT code holds a lanthanide's 4f shell in the core, it uses pslibrary's PAW files with an added f projector. That projector was set by agreement with VASP, so a repeat in VASP isn't wholly independent. "}, "run_times": ["melt and quench of 2 cells with the learned potential PET-MAD, 64 runs (164 atoms): 2,552 to 5,030 s each on 4 vCPUs (AMD EPYC, Intel Xeon).", "r²SCAN relaxation in our DFT code, 128 runs (164 atoms): 147 to 1,136 s each on 16 vCPUs (AMD EPYC, Intel Xeon).", "HSE06 single point in our DFT code, 4 runs (164 atoms): 464 to 1,301 s each on 16 vCPUs (AMD EPYC, Intel Xeon)."]}